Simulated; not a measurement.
{"material": "amorphous SiO₂/largely crystalline HfO₂ with an oxide layer of 75% Ti and 25% Hg", "family": "dipole layers between amorphous silica and largely crystalline hafnia", "design": {"dopant": "Ti", "codopant": "Hg", "share": 25}, "added_cations_1e14_per_cm2": {"Hg": 1.81, "Ti": 5.44}, "method": "Learned potentials made this structure. NEP89 quenched the two films, and PET-MAD relaxed them, and then, with every mass set to 25 u, melted the middle of the stack at 5000 K, held it at 3200 K for 4.5 ps, cooled it to 1400 K in 9 ps and then to 100 K, and relaxed it. r²SCAN at 500 eV (PAW, Γ point, dipole correction) then relaxed it for up to 12 steps, towards 0.12 eV/Å. Atoms tagged 0 stayed where the potentials put them, and those tagged 2 moved as one body. The undoped stacks' and crystalline oxides' values were calculated beforehand in the DFT code, with the same PAW files. A threshold shift is the vacuum step of a blank, which is the same stack with a layer of HfO₂, less this stack's.", "check_against_measurements": "This method missed its check: for six elements, differences between mean shifts were 0.32 V off, where 0.25 was allowed and predicting no change gives 0.44. That supports a large change's direction, and not its size. The other quantities are unchecked. No measured shift was compared for Hg. Measured with Ti alone, in other stacks: about +0.25 V for 1 nm of its oxide (Maeng et al., Applied Physics Letters 96, 082905, 2010).", "limits": "There is no silicon channel, gate metal or fixed charge, and the layer was put at the interface by hand. The potentials have no explicit long-range electrostatics. PET-MAD's energies favour large dipoles more than r²SCAN's do, so it probably exaggerates differences between layers. The slab's free faces can set its gap. The melt's height is fixed by an assumed volume for each oxide, which the added thickness mostly repeats.", "note": "This is one small glass. Its step scatters from glass to glass by 0.6 to 1.2 V, depending on the layer, so only the mean of many is a prediction. A state's shares are as the DFT code divides it among the atoms, and another division would give other shares.", "zero_of_the_shifts": "The blank only adds HfO₂ to HfO₂, which should shift nothing, yet its vacuum step lies 0.26 ± 0.05 V from that of the stack with no layer, for an unknown cause. So the zero of these shifts is unsure by about that much, and those from the blank were mostly more negative than the measured ones.", "threshold_shift_of_all_cells_V": {"mean": -0.39, "standard_error": 0.068, "cells": 112, "mean_from_the_stack_with_no_layer": -0.12}, "r2SCAN": {"vacuum_step_hafnia_less_silica_eV": -1.056, "slab_gap_eV": 3.326, "highest_filled_state_shares": {"O": 0.85, "Si": 0.0, "Hf": 0.05, "Ti": 0.01, "Hg": 0.1}, "lowest_empty_state_shares": {"O": 0.24, "Si": 0.01, "Hf": 0.03, "Ti": 0.67, "Hg": 0.06}, "threshold_shift_V": -0.785, "largest_force_left_eV_per_angstrom": 0.107, "dopants": {"Hg": {"effective_coordination_number": 2.36, "oxygen_bond_angstrom": 2.088, "share_of_its_oxygens_on_Si": 0.0, "share_of_its_oxygens_on_Hf": 0.8}, "Ti": {"effective_coordination_number": 4.23, "oxygen_bond_angstrom": 1.861, "share_of_its_oxygens_on_Si": 0.33, "share_of_its_oxygens_on_Hf": 0.62}}, "Si_O_Si_bridges": 43, "oxygens_on_one_Si": 10, "O_O_bonds": 0}, "structure_from_the_learned_potentials": {"cell_angstrom": [10.5, 10.5, 29.0], "elements": "O Si O Si O O Si Si O Si O Si O O O O Si O O O O Si Si O O O Si O O O O O Si O O O O Si O O O O Si O O Si Si Si O O O Si O O Si O O O O O O Si Si O O O O O Si Si Si Si O Hf O O Hf O O O Hf Hf O O O Hf O Hf O Hf O O Hf O O O O Hf O O O O O Hf Hf O O Hf Hf O O Hf Hf O Hf O O Hf O O O O O O O O Hf O Hf O Hf O O O O O O Hf O O O Hf Hf Hf O O O O Ti Ti Ti Ti Hg O O O Hg O O O Ti Ti O O O O", "tags": "0011100001111100010101111001100101010111011010111111001101100000000000111122222221121211112122221211111121212222222221211112222111221212111121111111111111111111111111", "positions_angstrom": [[10.264, 2.8, 5.464], [2.263, 7.018, 7.008], [7.729, 0.236, 15.591], [8.599, 0.471, 11.603], [3.158, 8.692, 10.519], [3.798, 2.827, 8.253], [10.419, 5.594, 7.504], [8.931, 3.667, 5.973], [3.517, 6.931, 6.005], [8.629, 9.945, 14.427], [4.849, 1.219, 10.124], [4.139, 2.648, 9.85], [7.564, 4.129, 11.442], [5.608, 9.271, 10.818], [2.628, 7.058, 8.589], [5.298, 7.05, 7.829], [6.586, 6.3, 8.421], [0.751, 8.391, 10.432], [7.691, 7.498, 8.486], [9.153, 6.777, 10.718], [1.378, 5.684, 6.825], [2.886, 3.221, 12.39], [4.281, 8.885, 11.651], [9.027, 2.548, 9.898], [2.813, 2.834, 10.791], [4.754, 1.205, 6.312], [3.985, 2.627, 6.649], [7.42, 0.476, 10.47], [1.522, 3.031, 13.224], [5.816, 10.239, 8.282], [1.142, 0.468, 6.094], [7.767, 7.828, 19.901], [9.658, 3.0, 8.534], [5.507, 0.826, 14.622], [2.437, 2.69, 6.1], [3.251, 4.798, 12.605], [10.167, 6.987, 8.28], [6.159, 4.808, 11.123], [5.152, 3.762, 10.429], [4.299, 7.421, 12.301], [7.506, 3.908, 5.186], [9.151, 9.181, 9.287], [5.959, 0.05, 9.884], [3.308, 9.922, 7.404], [10.146, 4.148, 11.639], [5.055, 7.336, 6.242], [0.081, 9.71, 9.787], [9.053, 7.576, 9.299], [6.34, 5.923, 9.973], [8.699, 1.937, 12.316], [10.108, 0.235, 10.954], [4.242, 6.003, 13.051], [1.452, 8.335, 6.5], [1.031, 9.946, 8.501], [2.113, 7.556, 10.061], [3.976, 2.2, 13.032], [5.306, 8.948, 6.018], [1.712, 6.216, 10.9], [8.734, 8.392, 14.887], [5.923, 6.235, 5.376], [10.247, 4.506, 8.686], [1.723, 9.815, 7.079], [6.281, 4.722, 5.948], [6.855, 5.044, 7.437], [4.933, 3.802, 6.02], [8.547, 2.899, 7.355], [9.44, 5.187, 6.282], [0.447, 2.175, 7.949], [0.943, 2.064, 6.379], [4.836, 10.209, 6.977], [4.117, 0.777, 13.804], [8.864, 3.222, 11.364], [4.383, 5.079, 16.702], [9.365, 1.562, 16.201], [0.736, 6.308, 23.75], [0.731, 8.75, 23.812], [9.486, 2.362, 23.389], [2.482, 6.357, 21.792], [4.232, 6.307, 23.749], [2.483, 1.11, 21.808], [2.482, 7.603, 23.381], [4.104, 3.873, 18.353], [5.692, 5.367, 12.59], [9.482, 9.082, 21.998], [8.919, 7.883, 17.656], [5.985, 2.362, 23.389], [4.281, 10.38, 20.114], [5.979, 1.506, 19.744], [1.556, 4.742, 15.62], [2.391, 6.691, 19.662], [5.98, 6.361, 21.791], [9.101, 0.218, 17.97], [0.735, 4.944, 22.273], [2.483, 3.828, 21.992], [7.734, 8.75, 23.814], [0.734, 3.506, 23.808], [5.967, 3.196, 18.569], [9.483, 7.606, 23.382], [9.633, 2.755, 18.009], [3.067, 0.055, 17.967], [4.143, 7.786, 20.045], [5.838, 8.32, 18.229], [3.05, 7.776, 17.777], [9.492, 6.703, 19.642], [4.233, 10.196, 22.29], [0.744, 0.022, 20.142], [9.486, 6.358, 21.795], [2.716, 6.241, 16.232], [7.734, 10.198, 22.292], [5.985, 3.832, 21.994], [7.735, 1.064, 23.766], [2.484, 2.359, 23.39], [0.733, 10.196, 22.29], [9.487, 3.828, 21.99], [7.737, 4.944, 22.271], [0.737, 1.062, 23.766], [4.231, 8.748, 23.81], [9.577, 1.274, 19.669], [4.235, 1.062, 23.765], [0.761, 2.526, 19.948], [9.997, 0.24, 14.724], [7.872, 2.466, 19.875], [4.297, 5.223, 19.939], [5.984, 9.086, 22.002], [7.737, 3.507, 23.804], [5.984, 1.114, 21.808], [5.983, 7.604, 23.381], [0.122, 5.914, 13.436], [0.704, 3.986, 18.552], [0.706, 7.697, 19.568], [4.233, 4.944, 22.273], [2.482, 9.082, 21.999], [7.799, 5.207, 20.19], [9.484, 1.108, 21.809], [4.458, 2.19, 16.671], [7.732, 6.309, 23.744], [9.869, 3.152, 15.087], [2.408, 1.209, 19.716], [0.754, 5.208, 20.174], [7.687, 10.464, 20.15], [4.233, 3.505, 23.806], [7.845, 3.985, 18.464], [6.055, 6.643, 19.675], [7.664, 9.346, 18.46], [6.64, 5.638, 18.106], [4.082, 2.395, 19.892], [2.291, 5.3, 18.135], [0.884, 0.966, 16.771], [0.526, 4.187, 14.232], [6.154, 1.392, 16.272], [0.038, 5.937, 11.636], [2.771, 1.282, 16.631], [0.876, 9.386, 16.484], [4.0, 10.026, 12.768], [0.803, 7.352, 16.082], [7.466, 2.643, 16.52], [6.25, 5.453, 15.816], [9.597, 5.286, 18.173], [6.178, 0.402, 17.956], [3.863, 6.417, 14.57], [4.203, 9.012, 18.677], [9.326, 7.117, 16.022], [8.223, 9.979, 12.846], [2.348, 2.721, 17.994], [2.95, 0.608, 14.946], [8.264, 5.772, 15.574]]}, "structure_after_r2SCAN": {"cell_angstrom": [10.5, 10.5, 29.0], "elements": "O Si O Si O O Si Si O Si O Si O O O O Si O O O O Si Si O O O Si O O O O O Si O O O O Si O O O O Si O O Si Si Si O O O Si O O Si O O O O O O Si Si O O O O O Si Si Si Si O Hf O O Hf O O O Hf Hf O O O Hf O Hf O Hf O O Hf O O O O Hf O O O O O Hf Hf O O Hf Hf O O Hf Hf O Hf O O Hf O O O O O O O O Hf O Hf O Hf O O O O O O Hf O O O Hf Hf Hf O O O O Ti Ti Ti Ti Hg O O O Hg O O O Ti Ti O O O O", "tags": "0011100001111100010101111001100101010111011010111111001101100000000000111122222221121211112122221211111121212222222221211112222111221212111121111111111111111111111111", "positions_angstrom": [[10.264, 2.8, 5.464], [2.263, 7.018, 7.008], [8.052, -0.253, 15.386], [8.651, 0.458, 11.501], [3.241, 8.672, 10.445], [3.798, 2.827, 8.253], [10.419, 5.594, 7.504], [8.931, 3.667, 5.973], [3.517, 6.931, 6.005], [8.894, 9.597, 14.109], [4.856, 1.112, 10.121], [4.227, 2.569, 9.81], [7.738, 4.163, 11.391], [5.79, 9.103, 10.623], [2.628, 7.058, 8.589], [5.298, 7.05, 7.829], [6.586, 6.3, 8.421], [0.826, 8.417, 10.48], [7.691, 7.498, 8.486], [9.226, 6.711, 10.73], [1.378, 5.684, 6.825], [3.069, 3.086, 12.338], [4.472, 8.727, 11.465], [9.131, 2.548, 9.935], [2.917, 2.788, 10.742], [4.754, 1.205, 6.312], [3.985, 2.627, 6.649], [7.454, 0.528, 10.394], [1.753, 2.784, 13.193], [5.816, 10.239, 8.282], [1.142, 0.468, 6.094], [8.268, 7.465, 19.443], [9.658, 3.0, 8.534], [5.957, 0.684, 14.224], [2.437, 2.69, 6.1], [3.334, 4.684, 12.554], [10.167, 6.987, 8.28], [6.282, 4.705, 11.055], [5.34, 3.616, 10.343], [4.45, 7.232, 12.034], [7.506, 3.908, 5.186], [9.18, 9.13, 9.384], [6.021, 0.008, 9.853], [3.308, 9.922, 7.404], [10.281, 4.056, 11.819], [5.055, 7.336, 6.242], [0.124, 9.698, 9.8], [9.054, 7.532, 9.325], [6.368, 5.879, 9.958], [8.705, 1.878, 12.313], [10.178, 0.307, 10.88], [4.367, 5.889, 12.906], [1.452, 8.335, 6.5], [1.031, 9.946, 8.501], [2.151, 7.55, 10.069], [4.258, 2.116, 12.873], [5.306, 8.948, 6.018], [1.748, 6.217, 10.932], [9.042, 8.008, 14.33], [5.923, 6.235, 5.376], [10.247, 4.506, 8.686], [1.723, 9.815, 7.079], [6.281, 4.722, 5.948], [6.855, 5.044, 7.437], [4.933, 3.802, 6.02], [8.547, 2.899, 7.355], [9.44, 5.187, 6.282], [0.447, 2.175, 7.949], [0.943, 2.064, 6.379], [4.836, 10.209, 6.977], [4.499, 0.651, 13.544], [8.981, 3.181, 11.415], [4.713, 4.686, 16.225], [9.734, 1.176, 15.882], [1.224, 5.94, 23.371], [1.219, 8.382, 23.433], [9.973, 1.994, 23.01], [2.97, 5.99, 21.413], [4.719, 5.939, 23.37], [2.971, 0.742, 21.429], [2.97, 7.236, 23.002], [4.594, 3.541, 17.962], [5.796, 5.191, 12.531], [9.97, 8.714, 21.62], [9.284, 7.575, 17.067], [6.473, 1.994, 23.01], [4.779, 10.03, 19.754], [6.44, 1.141, 19.38], [1.657, 4.452, 15.574], [2.854, 6.364, 19.333], [6.467, 5.994, 21.412], [9.56, -0.13, 17.608], [1.223, 4.577, 21.895], [2.971, 3.46, 21.613], [8.222, 8.382, 23.435], [1.221, 3.139, 23.429], [6.431, 2.814, 18.215], [9.97, 7.238, 23.003], [10.069, 2.414, 17.628], [3.476, -0.287, 17.642], [4.615, 7.452, 19.712], [6.274, 7.946, 17.867], [3.481, 7.425, 17.468], [9.97, 6.332, 19.294], [4.721, 9.829, 21.911], [1.217, -0.318, 19.774], [9.974, 5.99, 21.416], [2.99, 5.959, 16.008], [8.222, 9.83, 21.913], [6.472, 3.465, 21.616], [8.222, 0.697, 23.388], [2.971, 1.992, 23.011], [1.221, 9.829, 21.912], [9.975, 3.46, 21.611], [8.224, 4.576, 21.892], [1.224, 0.695, 23.387], [4.719, 8.38, 23.431], [10.037, 0.927, 19.3], [4.722, 0.694, 23.386], [1.215, 2.195, 19.532], [10.268, -0.093, 14.347], [8.342, 2.115, 19.511], [4.801, 4.876, 19.584], [6.472, 8.718, 21.623], [8.224, 3.139, 23.426], [6.472, 0.746, 21.429], [6.47, 7.236, 23.002], [0.279, 5.869, 13.493], [1.146, 3.673, 18.122], [1.159, 7.351, 19.182], [4.721, 4.576, 21.894], [2.97, 8.715, 21.62], [8.253, 4.861, 19.806], [9.972, 0.741, 21.43], [4.89, 1.828, 16.382], [8.219, 5.942, 23.366], [10.079, 2.845, 14.795], [2.848, 0.896, 19.36], [1.207, 4.859, 19.793], [8.167, 10.091, 19.761], [4.72, 3.137, 23.427], [8.288, 3.632, 18.102], [6.516, 6.282, 19.293], [8.106, 8.984, 18.021], [6.993, 5.23, 17.726], [4.532, 2.048, 19.502], [2.799, 4.952, 17.857], [1.272, 0.656, 16.403], [0.685, 3.967, 14.085], [6.548, 1.05, 15.954], [0.103, 5.901, 11.701], [3.156, 0.97, 16.344], [1.253, 9.087, 16.159], [4.314, 9.894, 12.552], [1.196, 7.09, 15.779], [7.878, 2.252, 16.186], [6.592, 5.098, 15.421], [10.019, 4.952, 17.811], [6.585, 0.026, 17.624], [4.052, 6.399, 14.389], [4.666, 8.676, 18.346], [9.711, 6.766, 15.47], [8.319, 9.821, 12.603], [2.796, 2.416, 17.61], [3.364, 0.356, 14.667], [8.611, 5.392, 15.194]]}, "run_times": ["melt and quench of 2 cells with the learned potential PET-MAD, 64 runs (166 atoms): 3,304 to 5,383 s each on 4 vCPUs (AMD EPYC, Intel Xeon).", "r²SCAN relaxation, 123 runs (166 atoms): 114 to 1,283 s each on 16 vCPUs (AMD EPYC, Intel Xeon).", "HSE06 single point, 4 runs (166 atoms): 434 to 530 s each on 16 vCPUs (AMD EPYC)."]}